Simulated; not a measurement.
{"formula": "RbTlCl2", "space_group": "P4/mmm", "property": "effective masses", "method": {"name": "r²SCAN+rVV10 without spin–orbit coupling or phonons, as the bare bands' conductivity masses, averaged over each edge's carriers at 300 K", "program": "The DFT code and BoltzTraP2 26.3.1", "known_error": "Without spin–orbit coupling, masses in compounds of Tl, Pb, Bi, Po or At can be far off, and in our tests on two lead chalcogenides were about four times the measured ones or more."}, "notes": ["A carrier's mass is the harmonic mean over directions.", "The distance to the next band is the least at one k-point, among the states within 0.1 eV of the edge.", "Spin–orbit coupling on its heavy atoms can change the masses markedly.", "The remaining notes are on the crystal's structure and ground state.", "Without spin–orbit coupling, the gap in r²SCAN+rVV10 of a halide of Tl or Pb is typically about 10% too narrow.", "With spin–orbit coupling a gap in r²SCAN+rVV10 is usually too narrow, so it needn't be nearer the real one than the gap without."], "values": {"electron_mass_mₑ": 0.3, "electron_masses_by_direction_mₑ": {"in the ab plane": 0.37, "along c": 0.21}, "electron_density_of_states_mass_mₑ": 0.3, "effective_density_of_conduction_states_at_300_K_per_cm3": 4.1e+18, "conduction_bottom_at": "Z", "distance_to_the_next_conduction_band_eV": 1.62, "hole_mass_mₑ": 0.52, "hole_masses_by_direction_mₑ": {"in the ab plane": 0.48, "along c": 0.64}, "hole_density_of_states_mass_mₑ": 0.5, "effective_density_of_valence_states_at_300_K_per_cm3": 8.9e+18, "valence_top_at": "M", "distance_to_the_next_valence_band_eV": 1.06}, "structure": {"cell": {"a": 5.429, "c": 3.83}, "sites": [["Rb", "1a", 0, 0, 0], ["Tl", "1c", 0.5, 0.5, 0], ["Cl", "2e", 0, 0.5, 0.5]], "relaxed_in": "r²SCAN+rVV10", "starting_structure": "a calculated one from the Alexandria database"}, "ground_state": {"method": "r²SCAN+rVV10", "program": "dft", "energy_above_hull_meV_per_atom": 1, "magnetic_order": "none"}, "run_times": {"this_property": ["r²SCAN+rVV10 single point with band energies, 6 runs (4 atoms, 72 k-points): from 3 s (bands at 86 k-points) to 6 s (bands at 320 k-points) on 4 vCPUs, summing to 30 s.", "BoltzTraP2, band interpolation and Boltzmann transport (4 atoms, 2 bands, 332 irreducible k-points): 14 s on 4 vCPUs (AMD EPYC).", "Together these used 2.9 vCPU-minutes."]}}